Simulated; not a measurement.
{"material": "LaB₆ on CdTe(001)", "family": "metallic compounds on III–V and II–VI semiconductors", "design": {"semiconductor": "CdTe", "face": "(001)", "contact": "LaB6"}, "name": "LaB₆ on CdTe(001)", "semiconductor": "CdTe", "semiconductor_face": "(001)", "contact": "LaB6", "contact_structure": "relaxed from COD 2104747", "contact_space_group": "Pm-3m", "spin": "none, so any magnetic order is left out", "terminating_element": null, "segregated_element": null, "method": "Periodic cells of alternating semiconductor and contact, each with two interfaces and its own orientation of the contact, which takes the strain. The learned potential PET-MAD chose each cell's endings and arrangement. Our DFT code then relaxed all but the semiconductor's middle in r²SCAN (PAW, 480 eV). A barrier joins r²SCAN's Fermi level to the bulk's HSE06 band edges through the electrostatic potential in that middle, with spin–orbit coupling in the valence edge. It and the interface energy are means of the cell's two interfaces. The interface energy is against the bulk semiconductor and the strained contact, whose strain energy is the learned potential's, at the chemical potentials given, which are in the middle of any range that is left free, and against the pure element for any added atoms. That with no reservoir has each cell at the potentials that favour it least, of those that the two crystals allow. A relaxation has settled once its forces are under 0.12 eV/Å and the next step promises under 0.03 eV, or once they are under 0.35 eV/Å and two steps have gained under 0.03 eV.", "check_against_measurements": {"summary": "This method failed its comparison with measurements on such contacts. Against 47 published barriers of cleanly laid contacts on III–V crystals, nearly all pure metals and two on an antimony-covered face, it was 0.30 eV off (root mean square), and 0.19 eV too low on average. The difference between two contacts on one crystal was 0.22 eV off, which is worse than the 0.17 eV of predicting none, though the difference between two semiconductors under one metal did beat that. These compounds, the ordered alloys and interface energies are unchecked. So these values are this method's, and aren't known to be a real contact's.", "properties": {}}, "notes": ["with one cell, the barrier is that of the arrangement found, and another search could give a different one", "every interface is clean and at 0 K; the search lets the outer 3 to 4 Å of each crystal mix, which for a reactive metal can take up most or all of the contact, as that may be only 11 Å thick", "the search is short and can miss the lowest arrangement, and the barriers have no image lowering or band bending", "the k-mesh is shifted to leave out the zone's centre, so states at a band's very edge aren't sampled; a negative barrier means that the Fermi level lies in the band, and its size is rough", "VASP supplied the band edges' small steps from the k-mesh to the true extrema, and the spin–orbit shift", "the comparison with measurements above has no II–VI crystal; in a separate one, electron barriers on ZnS, ZnTe and CdTe were nearly 0.4 eV too low"], "caution": "Some of these results are doubtful; see the notes after them.", "electron_barrier_eV": 0.51, "hole_barrier_eV": 0.73, "hse06_band_gap_eV": 1.24, "interface_energy_J_per_m2": 0.82, "interface_energy_with_no_reservoir_J_per_m2": 2.06, "values_are": "means over the cells", "cells_without_a_result": 0, "barrier_standard_error_eV": 0.26, "barrier_standard_error_is": "from the difference between a cell's two interfaces", "chemical_potentials_against_the_elements_eV": {"Cd": -0.57, "Te": -0.57, "La": -2.2, "B": -0.37}, "cells": [{"contact_face": "(100)", "contact_strains_percent": [-0.1, -0.1], "area_angstrom2": 86.1, "formula": "B90Cd29La20Te33", "electron_barrier_eV": 0.51, "hole_barrier_eV": 0.73, "interface_energy_J_per_m2": 0.82, "rough_electron_barriers_at_the_semiconductors_upper_and_lower_faces_from_the_field_in_its_middle_eV": [0.77, 0.25], "k_mesh": [4, 4, 1], "largest_force_eV_per_angstrom": 0.032, "relaxation_settled": true, "thickest_mixed_layer_angstrom": 0.0, "contact_atoms": 110, "contact_atoms_over_3.6_angstrom_from_the_semiconductors": 92, "structure_from_the_learned_potential": {"lattice_angstrom": [[9.278, 0.0, 0.0], [0.0, 9.278, 0.0], [-3.34, -4.632, 40.299]], "species": ["B", "B", "B", "B", "B", "B", "B", "B", "B", "B", "B", "B", "B", "B", "B", "B", "B", "B", "B", "B", "B", "B", "B", "B", "B", "La", "La", "La", "La", "La", "Te", "Te", "Te", "Te", "Cd", "Cd", "Cd", "Cd", "Cd", "Te", "Te", "Te", "Te", "Cd", "Cd", "Cd", "Cd", "Te", "Te", "Te", "Te", "Cd", "Cd", "Cd", "Cd", "Te", "Te", "Te", "Te", "Cd", "Cd", "Cd", "Cd", "Te", "Te", "Te", "Te", "Cd", "Cd", "Cd", "Cd", "Te", "Te", "Te", "Te", "Cd", "Cd", "Cd", "Cd", "Te", "Te", "Te", "Te", "Cd", "Cd", "Cd", "Cd", "Te", "Te", "Te", "Te", "Te", "La", "La", "La", "La", "La", "B", "B", "B", "B", "B", "B", "B", "B", "B", "B", "B", "B", "B", "B", "B", "B", "B", "B", "B", "B", "B", "B", "B", "B", "B", "B", "B", "B", "B", "B", "La", "La", "La", "La", "La", "B", "B", "B", "B", "B", "B", "B", "B", "B", "B", "B", "B", "B", "B", "B", "B", "B", "B", "B", "B", "B", "B", "B", "B", "B", "B", "B", "B", "B", "B", "La", "La", "La", "La", "La", "B", "B", "B", "B", "B"], "cartesian_positions_angstrom": [[3.793, 6.34, -15.514], [7.695, 5.04, -15.512], [6.209, 4.298, -15.513], [5.655, 2.629, -15.509], [1.944, 0.776, -15.518], [0.833, 2.999, -15.517], [0.273, 1.331, -15.516], [8.249, 6.71, -15.509], [0.087, 4.485, -15.503], [2.501, 2.442, -15.516], [2.126, 6.896, -15.516], [2.683, 8.564, -15.52], [4.354, 8.006, -15.514], [4.538, 4.855, -15.508], [0.64, 6.153, -15.506], [3.986, 3.184, -15.507], [8.059, 0.584, -15.492], [7.504, 8.201, -15.484], [5.846, 8.754, -15.489], [6.401, 1.138, -15.487], [8.802, 5.595, -14.284], [1.391, 1.886, -14.292], [5.104, 3.745, -14.286], [3.236, 7.452, -14.291], [6.957, 0.03, -14.207], [7.902, 2.823, -13.735], [6.002, 6.516, -13.734], [4.16, 0.945, -13.669], [0.467, 8.399, -13.668], [2.314, 4.672, -13.654], [1.399, 1.908, -12.047], [8.743, 5.724, -12.039], [3.229, 7.423, -12.046], [5.168, 3.613, -12.041], [6.96, 0.018, -11.883], [8.723, 9.25, -9.816], [5.206, 0.018, -9.813], [3.671, 4.715, -9.496], [0.986, 4.554, -9.523], [4.692, 7.019, -8.194], [9.236, 2.252, -8.198], [9.304, 6.962, -8.235], [4.618, 2.3, -8.226], [6.912, 2.334, -6.542], [7.019, 6.943, -6.54], [2.301, 2.284, -6.55], [2.341, 6.994, -6.553], [6.959, 4.639, -4.92], [6.959, 9.278, -4.92], [2.32, 4.639, -4.92], [2.32, 9.278, -4.92], [0.0, 0.0, -3.28], [0.0, 4.639, -3.28], [4.639, 0.0, -3.28], [4.639, 4.639, -3.28], [0.0, 2.32, -1.64], [0.0, 6.959, -1.64], [4.639, 2.32, -1.64], [4.639, 6.959, -1.64], [2.32, 6.959, 0.0], [2.32, 2.32, 0.0], [6.959, 6.959, 0.0], [6.959, 2.32, 0.0], [2.32, 9.278, 1.64], [2.32, 4.639, 1.64], [6.959, 9.278, 1.64], [6.959, 4.639, 1.64], [4.639, 4.639, 3.28], [4.639, 0.0, 3.28], [9.278, 4.639, 3.28], [9.278, 0.0, 3.28], [4.639, 6.959, 4.92], [4.639, 2.32, 4.92], [9.278, 6.959, 4.92], [9.278, 2.32, 4.92], [6.93, 2.314, 6.574], [6.963, 6.97, 6.567], [2.345, 2.297, 6.539], [2.315, 7.012, 6.57], [2.347, 4.643, 8.122], [2.44, 0.025, 8.237], [6.938, 4.655, 8.213], [6.91, 9.266, 8.251], [0.041, 0.965, 9.373], [0.032, 3.651, 9.395], [4.623, 4.527, 9.819], [4.707, 0.035, 10.064], [4.141, 6.846, 11.256], [4.637, 2.422, 11.687], [9.177, 2.815, 12.907], [7.381, 6.528, 12.958], [1.66, 8.476, 12.992], [6.233, 3.622, 14.393], [4.539, 7.402, 14.408], [2.833, 1.938, 14.433], [0.857, 5.6, 14.558], [8.209, 0.06, 14.571], [3.611, 4.664, 15.1], [5.479, 0.934, 15.115], [9.183, 2.822, 15.172], [7.354, 6.522, 15.178], [1.735, 8.405, 15.198], [4.728, 5.214, 16.371], [3.073, 5.774, 16.38], [2.516, 4.117, 16.391], [4.365, 0.402, 16.392], [6.222, 5.958, 16.38], [8.626, 3.93, 16.386], [4.916, 2.056, 16.4], [1.021, 3.369, 16.393], [6.566, 1.514, 16.405], [4.17, 3.563, 16.4], [2.319, 7.272, 16.402], [8.062, 2.272, 16.397], [7.888, 5.412, 16.394], [2.871, 8.942, 16.401], [6.016, 9.126, 16.412], [0.462, 1.711, 16.405], [6.769, 7.631, 16.408], [0.649, 7.825, 16.423], [8.445, 7.076, 16.419], [1.204, 0.223, 16.426], [1.77, 8.38, 17.654], [7.322, 6.515, 17.642], [3.625, 4.673, 17.654], [9.181, 2.822, 17.64], [5.467, 0.956, 17.666], [8.25, 0.03, 18.558], [4.556, 7.442, 18.49], [0.86, 5.578, 18.576], [6.391, 3.728, 18.483], [2.719, 1.885, 18.499], [1.768, 8.379, 19.345], [7.324, 6.52, 19.338], [3.622, 4.672, 19.346], [9.181, 2.818, 19.336], [5.469, 0.96, 19.353], [1.208, 0.212, 20.589], [6.773, 7.633, 20.588], [3.065, 5.779, 20.597], [8.629, 3.923, 20.59], [4.919, 2.068, 20.6], [0.654, 7.827, 20.592], [6.221, 5.97, 20.591], [2.511, 4.116, 20.594], [8.076, 2.263, 20.591], [4.365, 0.405, 20.6], [2.869, 8.934, 20.596], [8.435, 7.077, 20.589], [4.725, 5.221, 20.598], [1.013, 3.367, 20.59], [6.579, 1.513, 20.601], [2.315, 7.275, 20.6], [7.88, 5.419, 20.594], [4.172, 3.565, 20.6], [0.458, 1.71, 20.589], [6.025, 9.132, 20.602], [1.758, 8.383, 21.851], [7.33, 6.526, 21.846], [3.616, 4.67, 21.855], [9.184, 2.815, 21.846], [5.474, 0.958, 21.857], [8.265, 0.024, 22.623], [4.551, 7.438, 22.582], [0.85, 5.588, 22.631], [6.402, 3.737, 22.628], [2.702, 1.887, 22.581], [1.758, 8.385, 23.547], [7.326, 6.532, 23.54], [3.612, 4.674, 23.555], [9.18, 2.818, 23.54], [5.468, 0.964, 23.55]]}, "structure_relaxed_in_r2scan": {"lattice_angstrom": [[9.278, 0.0, 0.0], [0.0, 9.278, 0.0], [-3.34, -4.63, 40.271]], "species": ["B", "B", "B", "B", "B", "B", "B", "B", "B", "B", "B", "B", "B", "B", "B", "B", "B", "B", "B", "B", "B", "B", "B", "B", "B", "La", "La", "La", "La", "La", "Te", "Te", "Te", "Te", "Cd", "Cd", "Cd", "Cd", "Cd", "Te", "Te", "Te", "Te", "Cd", "Cd", "Cd", "Cd", "Te", "Te", "Te", "Te", "Cd", "Cd", "Cd", "Cd", "Te", "Te", "Te", "Te", "Cd", "Cd", "Cd", "Cd", "Te", "Te", "Te", "Te", "Cd", "Cd", "Cd", "Cd", "Te", "Te", "Te", "Te", "Cd", "Cd", "Cd", "Cd", "Te", "Te", "Te", "Te", "Cd", "Cd", "Cd", "Cd", "Te", "Te", "Te", "Te", "Te", "La", "La", "La", "La", "La", "B", "B", "B", "B", "B", "B", "B", "B", "B", "B", "B", "B", "B", "B", "B", "B", "B", "B", "B", "B", "B", "B", "B", "B", "B", "B", "B", "B", "B", "B", "La", "La", "La", "La", "La", "B", "B", "B", "B", "B", "B", "B", "B", "B", "B", "B", "B", "B", "B", "B", "B", "B", "B", "B", "B", "B", "B", "B", "B", "B", "B", "B", "B", "B", "B", "La", "La", "La", "La", "La", "B", "B", "B", "B", "B"], "cartesian_positions_angstrom": [[3.789, 6.321, -15.525], [7.696, 5.022, -15.521], [6.214, 4.298, -15.526], [5.654, 2.608, -15.521], [1.947, 0.758, -15.531], [0.843, 2.998, -15.525], [0.271, 1.316, -15.526], [8.256, 6.711, -15.515], [0.098, 4.471, -15.514], [2.509, 2.432, -15.531], [2.123, 6.887, -15.529], [2.684, 8.561, -15.53], [4.361, 8.004, -15.524], [4.534, 4.849, -15.519], [0.649, 6.154, -15.516], [3.983, 3.166, -15.522], [8.065, 0.579, -15.51], [7.509, 8.187, -15.503], [5.844, 8.74, -15.508], [6.401, 1.132, -15.505], [8.807, 5.586, -14.284], [1.396, 1.871, -14.297], [5.102, 3.733, -14.29], [3.236, 7.448, -14.295], [6.956, 0.021, -14.212], [7.909, 2.81, -13.676], [6.0, 6.511, -13.672], [4.192, 0.918, -13.606], [0.44, 8.399, -13.604], [2.316, 4.66, -13.568], [1.422, 1.909, -12.069], [8.722, 5.67, -12.052], [3.209, 7.409, -12.067], [5.19, 3.645, -12.058], [6.958, 0.02, -11.886], [8.782, 9.16, -9.9], [5.135, 0.129, -9.898], [3.654, 4.715, -9.492], [0.98, 4.574, -9.496], [4.681, 7.066, -8.252], [9.236, 2.222, -8.25], [9.289, 6.95, -8.182], [4.625, 2.338, -8.182], [6.953, 2.333, -6.546], [6.963, 6.946, -6.545], [2.271, 2.286, -6.559], [2.366, 6.993, -6.559], [6.959, 4.639, -4.92], [6.959, 9.278, -4.92], [2.32, 4.639, -4.92], [2.32, 9.278, -4.92], [0.0, 0.0, -3.28], [0.0, 4.639, -3.28], [4.639, 0.0, -3.28], [4.639, 4.639, -3.28], [0.0, 2.32, -1.64], [0.0, 6.959, -1.64], [4.639, 2.32, -1.64], [4.639, 6.959, -1.64], [2.32, 6.959, 0.0], [2.32, 2.32, 0.0], [6.959, 6.959, 0.0], [6.959, 2.32, 0.0], [2.32, 9.278, 1.64], [2.32, 4.639, 1.64], [6.959, 9.278, 1.64], [6.959, 4.639, 1.64], [4.639, 4.639, 3.28], [4.639, 0.0, 3.28], [9.278, 4.639, 3.28], [9.278, 0.0, 3.28], [4.639, 6.959, 4.92], [4.639, 2.32, 4.92], [9.278, 6.959, 4.92], [9.278, 2.32, 4.92], [6.936, 2.305, 6.587], [6.957, 6.969, 6.562], [2.337, 2.312, 6.559], [2.318, 6.995, 6.571], [2.329, 4.651, 8.155], [2.423, 0.015, 8.223], [6.951, 4.657, 8.204], [6.944, 9.25, 8.255], [0.054, 0.974, 9.444], [0.018, 3.65, 9.47], [4.632, 4.484, 9.82], [4.702, 0.065, 10.023], [4.218, 6.861, 11.23], [4.683, 2.39, 11.707], [9.188, 2.797, 12.927], [7.349, 6.534, 12.983], [1.701, 8.424, 13.002], [6.265, 3.632, 14.399], [4.534, 7.427, 14.406], [2.807, 1.945, 14.426], [0.887, 5.585, 14.528], [8.195, 0.058, 14.549], [3.608, 4.658, 15.13], [5.485, 0.943, 15.151], [9.181, 2.819, 15.193], [7.349, 6.519, 15.196], [1.731, 8.402, 15.208], [4.727, 5.217, 16.411], [3.067, 5.779, 16.416], [2.51, 4.116, 16.43], [4.361, 0.402, 16.429], [6.212, 5.952, 16.411], [8.624, 3.929, 16.428], [4.915, 2.062, 16.432], [1.025, 3.373, 16.426], [6.576, 1.506, 16.444], [4.172, 3.556, 16.425], [2.32, 7.268, 16.422], [8.058, 2.259, 16.427], [7.89, 5.405, 16.425], [2.875, 8.948, 16.421], [6.018, 9.121, 16.44], [0.46, 1.704, 16.434], [6.76, 7.634, 16.426], [0.638, 7.832, 16.442], [8.443, 7.078, 16.442], [1.195, 0.227, 16.449], [1.766, 8.386, 17.676], [7.319, 6.516, 17.668], [3.621, 4.672, 17.684], [9.179, 2.819, 17.672], [5.465, 0.954, 17.701], [8.238, 0.037, 18.505], [4.538, 7.45, 18.49], [0.847, 5.588, 18.507], [6.379, 3.733, 18.482], [2.706, 1.898, 18.481], [1.766, 8.383, 19.347], [7.32, 6.523, 19.34], [3.62, 4.67, 19.349], [9.18, 2.813, 19.342], [5.466, 0.954, 19.364], [1.203, 0.216, 20.592], [6.769, 7.638, 20.592], [3.061, 5.784, 20.59], [8.624, 3.928, 20.589], [4.915, 2.072, 20.604], [0.646, 7.822, 20.586], [6.213, 5.966, 20.59], [2.502, 4.111, 20.593], [8.067, 2.258, 20.59], [4.357, 0.399, 20.609], [2.873, 8.937, 20.6], [8.44, 7.08, 20.582], [4.728, 5.227, 20.598], [1.017, 3.37, 20.587], [6.583, 1.515, 20.602], [2.315, 7.266, 20.59], [7.882, 5.409, 20.586], [4.17, 3.554, 20.594], [0.459, 1.699, 20.591], [6.025, 9.12, 20.605], [1.755, 8.378, 21.838], [7.328, 6.524, 21.832], [3.613, 4.67, 21.843], [9.182, 2.814, 21.834], [5.473, 0.959, 21.851], [8.251, 0.032, 22.677], [4.534, 7.433, 22.674], [0.854, 5.587, 22.68], [6.374, 3.746, 22.682], [2.696, 1.907, 22.676], [1.758, 8.379, 23.508], [7.326, 6.525, 23.5], [3.614, 4.668, 23.504], [9.182, 2.814, 23.502], [5.47, 0.96, 23.516]]}}], "notes_on_the_results": {"notes": ["in cell 1 the two interfaces together are rich in the semiconductor's anions, as the search could choose among a face's endings and add atoms; a real contact with fewer to draw on could have another barrier", "the search could add or remove atoms at the chemical potentials given, as if from a reservoir, and the interface energy includes what that gained; had the two crystals been their only source, with pure elements left over, the same cells would give 2.06 J/m², or less if those elements reacted in turn", "the calculated gap is 0.2 to 0.4 eV narrower than the measured one"]}, "run_times": ["structure search with the learned potential PET-MAD (172 atoms): 1,177 s on 16 vCPUs (AMD EPYC).", "r²SCAN relaxation in our DFT code (172 atoms): 305 s on 16 vCPUs (AMD EPYC).", "r²SCAN single point in our DFT code (172 atoms): 658 s on 60 vCPUs (AMD EPYC)."]}